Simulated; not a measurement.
{"formula": "Co(N2H5)2(SO4)2", "space_group": "P-1", "property": "band gap and magnetic moments under pressure", "method": {"name": "r²SCAN+U+rVV10 (U = 2.3 eV on Co), from cells of slightly less and more volume with the shape and atoms relaxed, at 0 K", "program": "dft", "known_error": "In our tests of r²SCAN on nine mostly stiff crystals without moments, the gap's dE/d ln V was on average 1.0 eV from the measured one and its dE/dP 7 meV per GPa, though a soft crystal's error per GPa can be many times that, and those tests say nothing of a magnet's slopes."}, "notes": ["Its molecules, chains or layers are only weakly bound to one another, so the modulus, and any slope per GPa, is rough.", "The remaining notes are on the crystal's structure and ground state.", "In our tests on oxides, the gap in r²SCAN with a U missed measured ones by 0.5 eV on average, and was about as often too wide as too narrow.", "r²SCAN+U+rVV10 can choose the wrong magnetic order, or give one to a crystal that really has none."], "values": {"gap_slope_with_pressure_meV_per_GPa": -39.2, "gap_slope_with_log_volume_eV": 1.77, "least_direct_gap_slope_with_log_volume_eV": 1.76, "log_moment_slope_with_log_volume": 0.0, "hydrostatic_bulk_modulus_GPa": 45.1}, "structure": {"cell": {"a": 5.322, "b": 5.729, "c": 7.25, "alpha": 92.91, "beta": 105.5, "gamma": 98.5}, "sites": [["Co", "1a", 0, 0, 0], ["N", "2i", 0.063, 0.8269, 0.2558], ["N", "2i", 0.2599, 0.6747, 0.2834], ["H", "2i", 0.1209, 0.941, 0.378], ["H", "2i", 0.108, 0.2774, 0.7376], ["H", "2i", 0.2126, 0.5471, 0.1701], ["H", "2i", 0.2778, 0.5972, 0.412], ["H", "2i", 0.4373, 0.7809, 0.2882], ["S", "2i", 0.3609, 0.7481, 0.7809], ["O", "2i", 0.1611, 0.7288, 0.8924], ["O", "2i", 0.3045, 0.529, 0.6491], ["O", "2i", 0.34, 0.9552, 0.668], ["O", "2i", 0.3708, 0.2333, 0.0844]], "relaxed_in": "r²SCAN+U+rVV10 (U = 2.3 eV on Co)", "starting_structure": "a calculated one from the Materials Cloud three-dimensional crystals database, as copied in the data set Massive Atomic Diversity"}, "ground_state": {"method": "r²SCAN+U+rVV10", "program": "dft", "energy_above_hull_meV_per_atom": 87, "band_gap_eV": 3.67, "magnetic_order": "antiferromagnetic"}, "notes_on_the_results": {"notes": ["With 2% less and more volume (steps of 0.02 in ln V), and the shape and atoms relaxed, in the same magnetic order, the pressure changes by +0.94 and −0.86 GPa, which is a bulk modulus of 45.1 GPa. Each 1% of volume changes a by 0.12%, b by 0.52% and c by 0.32%, and the angles too.", "The r²SCAN+U+rVV10 gap changes by −36 meV when squeezed and by +34 meV when stretched, so dE/d ln V is 1.77 eV and dE/dP is −39.2 meV per GPa.", "The gap stays direct, so the least direct gap has nearly the same slope.", "The integral of the spin density's size, which is 0.12 μB per atom, changes by −0.01% when squeezed and by +0.01% when stretched, so d ln m/d ln V is 0.00."]}, "run_times": {"this_property": ["r²SCAN+U+rVV10 relaxation in a fixed cell, 11 runs (50 atoms, 105 k-points, spin-polarised): from 71 s (2 steps) to 3.7 min (8 steps) on 16 vCPUs (AMD EPYC), summing to 28 min.", "r²SCAN+U+rVV10 single point with band energies, 3 runs (50 atoms, 105 k-points, bands at 78 k-points, spin-polarised): 60 to 64 s each on 16 vCPUs (AMD EPYC), summing to 3.1 min.", "Together these used 8.4 vCPU-hours."]}}